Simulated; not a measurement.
{"formula": "C28H24N2O4S2", "space_group": "P-1", "property": "band gap", "method": {"name": "HSE06, without phonons or spin–orbit coupling, but for the values that name the coupling", "program": "dft", "known_error": ""}, "notes": ["Coordinates of k are in the reciprocal axes of the conventional cell."], "values": {"band_gap_eV": 3.45, "gap_type": "direct", "valence_top_at": "zone-boundary point k = (0.5, 0.5, 0.5)", "conduction_bottom_at": "zone-boundary point k = (0.5, 0.5, 0.5)", "least_direct_gap_eV": 3.45, "band_gap_with_spin_orbit_eV": 3.45}, "structure": {"cell": {"a": 7.917, "b": 8.645, "c": 9.167, "alpha": 80.44, "beta": 85.74, "gamma": 73.26}, "sites": [["C", "2i", 0.0133, 0.427, 0.0197], ["C", "2i", 0.0441, 0.2589, 0.0722], ["C", "2i", 0.0639, 0.9719, 0.8211], ["C", "2i", 0.0978, 0.8085, 0.8841], ["C", "2i", 0.1085, 0.9306, 0.1962], ["C", "2i", 0.2174, 0.1565, 0.0856], ["C", "2i", 0.1944, 0.2128, 0.4612], ["C", "2i", 0.2153, 0.4947, 0.4801], ["C", "2i", 0.249, 0.9943, 0.1474], ["C", "2i", 0.2528, 0.3286, 0.5367], ["C", "2i", 0.2688, 0.602, 0.5513], ["C", "2i", 0.3481, 0.2708, 0.6668], ["C", "2i", 0.3614, 0.5412, 0.6811], ["C", "2i", 0.4015, 0.3757, 0.7397], ["H", "2i", 0.1332, 0.8025, 0.2428], ["H", "2i", 0.096, 0.165, 0.5296], ["H", "2i", 0.1736, 0.0225, 0.7902], ["H", "2i", 0.1369, 0.272, 0.3549], ["H", "2i", 0.1442, 0.5395, 0.3779], ["H", "2i", 0.242, 0.7306, 0.5065], ["H", "2i", 0.2832, 0.6087, 0.9899], ["H", "2i", 0.3251, 0.2092, 0.0516], ["H", "2i", 0.3055, 0.1081, 0.4432], ["H", "2i", 0.3833, 0.9178, 0.1576], ["H", "2i", 0.3823, 0.1409, 0.7086], ["H", "2i", 0.4752, 0.332, 0.8405], ["O", "2i", 0.4151, 0.8243, 0.685], ["O", "2i", 0.4167, 0.4183, 0.144], ["N", "2i", 0.2725, 0.7117, 0.9139], ["S", "2i", 0.4237, 0.6726, 0.7796]], "relaxed_in": "r²SCAN+rVV10", "starting_structure": "a measured one from the Crystallography Open Database"}, "ground_state": {"method": "r²SCAN+rVV10", "program": "dft", "energy_above_hull_meV_per_atom": 235, "band_gap_eV": 2.82, "magnetic_order": "none"}, "notes_on_the_results": {"notes": ["The valence bands are as high at the zone-boundary point k = (0, 0.5, 0), to within 0.01 eV.", "Spin–orbit coupling doesn't change the gap in r²SCAN on this structure, and so is taken not to change HSE06's.", "The remaining notes are on the crystal's structure and ground state.", "Its volume ends 8% smaller than in the measured structure from which it began. The calculation leaves out thermal and zero-point expansion."]}, "run_times": {"this_property": ["HSE06 single point with band energies (60 atoms, 18 k-points, bands at 6 k-points): 21 s on 32 vCPUs (Intel Xeon).", "r²SCAN single point, 2 runs (60 atoms): 6 s (18 k-points) and 27 s (80 k-points) on 16 vCPUs.", "r²SCAN single point with band energies, 2 runs (60 atoms, 18 k-points): 16 s (bands at 48 k-points) and 27 s (bands at 53 k-points) on 16 vCPUs.", "r²SCAN+SOC single point with band energies (60 atoms, 18 k-points, with a search for the band edges over many further k-points): 17 s on 16 vCPUs (AMD EPYC).", "Together these used 36 vCPU-minutes.", "Of these, the runs added for a study of the band edges with spin–orbit coupling (methods run: r²SCAN, r²SCAN+SOC) used 25 vCPU-minutes.", "A calculation may also rest on runs that weren't added for it."]}}